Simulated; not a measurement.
{"formula": "Li4RhPdTl2", "space_group": "P-4m2", "property": "orbital make-up of the electronic states", "method": {"name": "r²SCAN, with Löwdin's projections of the states", "program": "our DFT code", "known_error": "In our tests on 61 crystals, our DFT code and VASP agreed within 0.05 eV on a centre and 1 point on a share nine times in ten, but another choice of orbitals often changes a share by 10 to 60% of itself, and typically moves a centre by 0.1 eV, or by 0.3 for an early metal's d and 0.7 for a metal's p."}, "notes": ["Our DFT code projects the states on free atoms' orbitals, made orthogonal by Löwdin's method, and our own script averages over energy, so counts and shares are approximate.", "A shell's centre is the mean energy of the middle 80% of its filled states, over all its element's atoms, and its marks are the means around their 10% and 90% points. Its count includes its share of the bonds, so a formally empty shell has one too.", "Energies are from the Fermi level, and states are counted down to −12 eV, or −17 for Tl 6s and Tl 6p. A shell may have gaps between its marks, so its centre is a mean and needn't be a level. Weight in a distant band can pull a mark far out, and the centre too.", "Densities of states are of both spins, and are converged to about 5%, except beside narrow peaks and in dips. Those at the Fermi level are averaged over about 0.1 eV, so beside a steep edge they take in its tail.", "The rest of the states lies in shells that aren't named, such as most elements' outer s, or in no orbital, as between the atoms. Most metals' empty p shells aren't projected on, so their neighbours' counts and shares take in part of that weight.", "These states are calculated without spin–orbit coupling, which would split Tl 6p."], "values": {"filled_shells": {"Rh 4d": {"electrons_per_atom": 8.6, "centre_eV": -1.84, "lower_mark_eV": -3.0, "upper_mark_eV": -1.0}, "Pd 4d": {"electrons_per_atom": 9.5, "centre_eV": -2.85, "lower_mark_eV": -3.6, "upper_mark_eV": -1.9}, "Tl 6s": {"electrons_per_atom": 1.4, "centre_eV": -7.21, "lower_mark_eV": -8.1, "upper_mark_eV": -3.5}, "Tl 6p": {"electrons_per_atom": 2.5, "centre_eV": -2.32, "lower_mark_eV": -3.7, "upper_mark_eV": -0.4}}, "states_at_the_fermi_level_per_eV_per_atom": 0.39, "mean_states_per_eV_per_atom_in_ranges_from_the_fermi_level": {"−1.5 to 0 eV": 0.43, "−0.3 to 0 eV": 0.35, "0 to 0.3 eV": 0.4, "0 to 1.5 eV": 0.33}, "shares_at_the_fermi_level_percent": {"Tl 6p": 49, "Rh 4d": 25, "Pd 4d": 7, "Tl 6s": 4, "the rest": 16}, "states_at_the_fermi_level_per_eV_per_atom_of_its_element": {"Rh 4d": 0.78, "Pd 4d": 0.21, "Tl 6s": 0.063, "Tl 6p": 0.76}}, "structure": {"cell": {"a": 4.513, "c": 6.384}, "sites": [["Li", "1a", 0, 0, 0], ["Li", "1c", 0.5, 0.5, 0.5], ["Li", "2g", 0, 0.5, 0.2506], ["Rh", "1b", 0.5, 0.5, 0], ["Pd", "1d", 0, 0, 0.5], ["Tl", "2g", 0, 0.5, 0.7589]], "relaxed_in": "r²SCAN", "starting_structure": "a calculated one from the Open Quantum Materials Database"}, "ground_state": {"method": "r²SCAN", "program": "our DFT code", "energy_above_hull_meV_per_atom": 0, "magnetic_order": "none"}, "notes_on_the_results": {"notes": ["Within 1.5 eV of the Fermi level the density of states, per eV and atom and averaged over about 0.1 eV, is highest (0.89) at −1.35 eV. Within 1.5 eV of the Fermi level it is lowest (0.27) at the upper end of that range."]}, "run_times": {"this_property": ["Our DFT code, r²SCAN single point with density of states (8 atoms, 384 k-points, 2,475-point k-mesh for the density of states): 28 s on 16 vCPUs (Intel Xeon)."]}}